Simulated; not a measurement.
{"step": "Hacac* → acac* + H*", "abbreviations": {"Hacac": "acetylacetone (enol), C5H8O2", "acac": "acetylacetonate, C5H7O2"}, "face": "Rh(211)", "about": "Part of a network of reactions for the thermal atomic layer deposition of Rh on itself. The slab was cut from the crystal at rev-vdW-DF2's lattice (a = 3.811 Å), and is 8.4 Å thick, with its lowest 50% of atoms held. It has (111) terraces three atoms wide, between (100) steps. In rev-vdW-DF2's tests of this slab with Cl, CO and an adatom, a finer k-mesh than the energies' moved an energy of adsorption by up to 0.02 eV (1.3%), a wider cell (where the site was the same) by 0.006 eV (0.4%), and more held layers by 0.03 eV (1.7%), where the percentages are of those energies' mean size. The clean slab has no moment in rev-vdW-DF2, but r²SCAN+rVV10 has a magnetic state that is 2 meV an atom lower, which isn't used.", "method": "Plane-wave PAW DFT in our DFT code. rev-vdW-DF2 made the structures and vibrations, from starts that learned potentials proposed, and r²SCAN+rVV10, optB88-vdW and RPBE are single points on those structures. optB88-vdW is close kin to rev-vdW-DF2, so their agreement shows little, and RPBE has no dispersion, so it binds large fragments too weakly. A star marks what is adsorbed. Each fragment is alone in its cell on a clean face, where a film that grows is crowded and rough. Energies are electronic, with no zero-point energy unless they say so. The slab is Rh72, with its lowest 36 atoms held, in a cell of 1.07 nm² by 25 Å, with a dipole correction. Its k-mesh is 2×2 shifted for structures and 3×3 for energies, which are extrapolated from a Gaussian smearing of 0.2 eV. Each energy had a search for lower electronic states. rev-vdW-DF2's also tested for a magnet, and the other methods have spin only where it found one. Wavenumbers are with the slab held still, so by the reduced mass the stretch of a bond to one of its atoms is too low, by up to about half where that atom is much the lighter. Reactants and products are each at their lowest found, and apart, from runs that aren't among those timed here. Free molecules and solids were relaxed in rev-vdW-DF2 too, in cells and meshes of their own, and each method has one cutoff for them and the slab. Atoms count as bonded within 1.22 times the sum of their covalent radii plus 0.1 Å, and hollows of different stacking aren't told apart.", "search": "The learned potential PET-MAD began 18 scans and 40 guesses with the bonds half made, and refined the lowest, which it also tried at 24 other places. Another learned potential climbed from 32 copies of the lowest tops. DFT tried 3 of the lowest paths, and a lower one may exist. Moves between sites and conformers are taken to be faster than the step. One calculator jumped between all these structures, which is the likely cause of any warning on its trajectory's energy.", "known_errors": ["Against 15 barriers of small molecules on Ru, Rh, Ir and NiAl, derived from measurements (three are those of functionals that match molecular beams, one of them RPBE), the mean absolute error was 0.41 eV (46% of the mean size) in rev-vdW-DF2, 0.50 (55%) in r²SCAN+rVV10, 0.35 (39%) in optB88-vdW and 0.16 (18%) in RPBE. On average rev-vdW-DF2 put the 7 from the gas 0.56 eV (77%) too low, the 5 splittings on the surface 0.29 eV (31%) too low and the 3 recombinations 0.28 eV (22%) too high. In rev-vdW-DF2, 29 differences between them of over 0.2 eV (0.87 on average) were 58% off, and 86% had the right sign. So rev-vdW-DF2 missed our pass mark (0.2 eV and 25%, with differences under 50% off and 85% right in sign). RPBE met it. Trends between faces are barely tested. No measured case had a halogen, a precursor or a large ligand, or was on Mo or a silicide.", "A random 162 steps were searched again on PET-MAD alone, about three times as hard and from another seed. In rev-vdW-DF2 its top was over 0.1 eV lower (about 14% of a typical barrier) in 24, and that much higher in 11. Only 10 of the lower ones were converged saddles that lead to the products, and those were at most 0.5 eV lower.", "As a test of the program alone, VASP made r²SCAN+rVV10 single points on the same structures for 1099 steps of smaller fragments without spin. Its barriers differed from our DFT code's by a mean 0.004 eV (0.6% of their mean size), and by at most 0.03."], "outcome": "The top is a saddle that was converged on DFT's forces, with a negative curvature along its mode. DFT relaxations from its two sides gave the structures before and after it. Those could stop at 0.05 eV/Å, so either may be a shelf and no true minimum.", "top_above_the_reactants_eV": {"rev-vdW-DF2": 0.73, "r²SCAN+rVV10": 0.74, "optB88-vdW": 0.75, "RPBE": 0.92, "range": "0.19 eV, 24% of their mean size (0.02 eV without RPBE)"}, "top_above_the_free_molecule_eV": {"rev-vdW-DF2": -1.28, "r²SCAN+rVV10": -1.69, "optB88-vdW": -1.28, "RPBE": 0.43, "range": "2.12 eV, 181% of their mean size (0.41 eV without RPBE)", "signs": "differ, but only by RPBE's"}, "reaction_energy_eV": {"rev-vdW-DF2": -0.25, "r²SCAN+rVV10": -0.34, "optB88-vdW": -0.28, "RPBE": -0.22, "range": "0.12 eV, 44% of their mean size (0.09 eV without RPBE)", "signs": "agree"}, "rates": {"about": "By transition-state theory, at kT/h over the highest in free energy of the top and the two sides, with no tunnelling, diffusion or count of equivalent paths. Where two fragments meet, a constant is per site, and is to be multiplied by both coverages. The adsorbate's atoms vibrate harmonically on a rigid slab, with imaginary modes and those under 50 cm⁻¹ raised to that, which understates the entropy of what is loosely bound.", "°C": [200, 300, 400], "forward": {"rev-vdW-DF2_zero_point_change_to_the_top_eV": -0.2, "rev-vdW-DF2_prefactor_over_the_top_at_300_°C_per_s": "6.8e+12", "log10_rate_constant_per_s": {"rev-vdW-DF2": [7.2, 8.2, 9.0], "r²SCAN+rVV10": [7.0, 8.1, 8.9], "optB88-vdW": [7.0, 8.1, 8.8], "RPBE": [5.1, 6.6, 7.6], "range": [2.1, 1.6, 1.4], "range_without_RPBE": [0.2, 0.1, 0.2]}}, "backward": {"rev-vdW-DF2_zero_point_change_to_the_top_eV": -0.06, "rev-vdW-DF2_prefactor_over_the_top_at_300_°C_per_s": "3.6e+12", "log10_rate_constant_per_s": {"rev-vdW-DF2": [2.7, 4.5, 5.7], "r²SCAN+rVV10": [1.6, 3.6, 4.9], "optB88-vdW": [2.3, 4.1, 5.4], "RPBE": [1.0, 3.1, 4.5], "range": [1.7, 1.4, 1.2], "range_without_RPBE": [1.1, 0.9, 0.8]}}, "from_the_gas": {"about": "Of an ideal gas that is trapped at every collision, and then either leaves or takes this step, on 15 sites a nm².", "collisions_per_site_and_s_at_10_Pa": [8100.0, 7300.0, 6800.0], "log10_chance_per_collision": {"rev-vdW-DF2": [0.0, 0.0, 0.0], "r²SCAN+rVV10": [0.0, 0.0, 0.0], "optB88-vdW": [0.0, 0.0, 0.0], "RPBE": [-8.6, -8.0, -7.5], "range": [8.6, 8.0, 7.5], "range_without_RPBE": [0.0, 0.0, 0.0]}}}, "in_rev-vdW-DF2": {"apart": {"Hacac*": "C to 1 Rh (×3); O to 1 Rh", "acac*": "O to 1 Rh (×2); C to 1 Rh (×2)", "H*": "H to 2 Rh"}, "along_the_path": {"before": {"eV_against_the_top_on_the_structures_mesh": -0.59, "parting_O14–H15_Å": 0.98, "bonded": "O to 1 Rh (×2); C to 1 Rh (×2)"}, "top": {"eV_against_the_top_on_the_structures_mesh": 0.0, "parting_O14–H15_Å": 1.37, "bonded": "O to 1 Rh (×2); C to 1 Rh (×2); H to 1 Rh"}, "after": {"eV_against_the_top_on_the_structures_mesh": -0.88, "parting_O14–H15_Å": 3.42, "bonded": "O to 1 Rh (×2); C to 1 Rh (×2); H to 3 Rh"}}, "at_the_top": {"bonds_to_the_slab_Å": {"O6–Rh(s)": [2.08], "C7–Rh(s)": [2.16], "C9–Rh(s)": [2.17], "O14–Rh(s)": [2.17], "H15–Rh(s)": [1.82]}, "own_bonds_Å": {"C1–C5": 1.51, "C5–O6": 1.3, "C5–C7": 1.44, "C7–C9": 1.45, "C9–C10": 1.5, "C9–O14": 1.37}, "bader_charge_e": -0.41, "bader_charges_e": {"C1": 0.01, "C5": 0.73, "O6": -1.07, "C7": -0.11, "C9": 0.49, "C10": 0.01, "O14": -0.97}, "work_function_eV": {"clean": 5.15, "with_it": 4.64}, "d_band_centre_of_the_bonded_atoms_when_clean_eV": -1.66, "largest_move_of_a_slab_atom_Å": 0.09, "wavenumbers_cm-1": "1224i 51 80 101 121 128 180 190 213 269 296 325 375 399 472 511 568 585 792 835 866 867 900 958 984 988 990 1119 1196 1266 1327 1336 1341 1387 1405 1414 1419 1426 2882 2933 2940 2998 3039 3051 3055", "structure_Å": "C1 0.00 0.00 2.80; H2 0.38 -0.90 2.30; H3 0.23 -0.10 3.88; H4 -1.09 0.07 2.68; C5 0.72 1.22 2.29; O6 1.99 1.11 2.08; C7 -0.03 2.44 2.17; H8 -1.09 2.40 2.46; C9 0.48 3.73 1.75; C10 1.85 4.22 2.11; H11 1.80 4.66 3.12; H12 2.18 5.01 1.42; H13 2.59 3.41 2.11; O14 -0.45 4.72 1.58; H15 -0.14 5.47 0.48; Rh(s) 2.34 0.71 0.07; Rh(s) 0.23 2.42 0.03; Rh(s) -1.86 4.12 0.04; Rh(s) -0.41 5.85 -1.28"}}, "notes": ["No barrier was sought between the gas and its adsorbed state."], "run_times": ["a search for a fragment's poses with the learned potential PET-MAD (87 atoms): 619 s on 16 vCPUs (AMD EPYC).", "a search for a step's saddles with the learned potential PET-MAD (87 atoms): 416 s on 16 vCPUs (AMD EPYC).", "rev-vdW-DF2 search for a saddle and its ends in our DFT code, with the learned potential PET-MAD choosing the steps (87 atoms): 1,079 s on 16 vCPUs (AMD EPYC).", "rev-vdW-DF2 relaxation of a slab in our DFT code (72 atoms): 34 s on 16 vCPUs (AMD EPYC).", "rev-vdW-DF2 single point on a slab in our DFT code, with a search for lower electronic states, 3 runs (72 to 87 atoms): 25 to 636 s each on 16 vCPUs (AMD EPYC, Intel Xeon).", "r²SCAN+rVV10 single point on a slab in our DFT code, with a search for lower electronic states, 2 runs (72 to 87 atoms): 122 to 286 s each on 16 vCPUs (AMD EPYC, Intel Xeon).", "optB88-vdW single point on a slab in our DFT code, with a search for lower electronic states, 2 runs (72 to 87 atoms): 38 to 50 s each on 16 vCPUs (AMD EPYC).", "RPBE single point on a slab in our DFT code, with a search for lower electronic states, 2 runs (72 to 87 atoms): 29 to 66 s each on 16 vCPUs (AMD EPYC).", "searches for saddles and their ends with a learned potential, and not DFT (87 atoms): 18 s on one shared H100.", "rev-vdW-DF2 force constants of an adsorbate by finite differences in our DFT code, 3 runs (87 atoms): 600 to 774 s each on 16 vCPUs (AMD EPYC, Intel Xeon)."]}